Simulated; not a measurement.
{"material": "amorphous SiO₂/largely crystalline HfO₂ with an oxide layer of 50% Ce and 50% Cs, at 3.6×10¹⁴ cations/cm²", "family": "thinner and thicker dipole layers between amorphous silica and largely crystalline hafnia", "design": {"dopant": "Ce", "codopant": "Cs", "share": 50, "cations": 4}, "added_cations_1e14_per_cm2": {"Ce": 1.81, "Cs": 1.81}, "method": "Learned potentials made this structure. NEP89 quenched the two films, and PET-MAD relaxed them, and then, with every mass set to 25 u, melted the middle of the stack at 5000 K, held it at 3200 K for 4.5 ps, cooled it to 1400 K in 9 ps and then to 100 K, and relaxed it. r²SCAN at 500 eV (PAW, Γ point, dipole correction) then relaxed it for up to 12 steps, towards 0.12 eV/Å. Atoms tagged 0 stayed where the potentials put them, and those tagged 2 moved as one body. The undoped stacks' and crystalline oxides' values were calculated beforehand in the DFT code, with the same PAW files. A threshold shift is the vacuum step of a blank, which is the same stack with a layer of HfO₂, less this stack's. The blank's layer has as many cations as this one. What HSE06 adds to the blank is taken from a blank with eight. No cell was tested for whether bonds still join the silica to the hafnia.", "check_against_measurements": "At this dose the method failed its check. With La, Al and Y, mean shifts from the blank were 0.165 V off, where predicting no shift gives 0.166, though the three came out in the measured order. From the stack with no layer, which wasn't the check's zero, they were 0.05 V off. The measured values were interpolated or scaled from other doses, and the other elements and quantities are unchecked at this one. No measured shift was compared for Ce. No measured shift was compared for Cs.", "limits": "There is no silicon channel, gate metal or fixed charge, and the layer was put at the interface by hand. The potentials have no explicit long-range electrostatics. PET-MAD's energies favour large dipoles more than r²SCAN's do, so it probably exaggerates differences between layers. The slab's free faces can set its gap. The melt's height is fixed by an assumed volume for each oxide, which the added thickness mostly repeats.", "note": "This is one small glass. Its step scatters from glass to glass by 0.6 to 1.2 V, depending on the layer, so only the mean of many is a prediction. A state's shares are as the DFT code divides it among the atoms, and another division would give other shares.", "zero_of_the_shifts": "The blank only adds HfO₂ to HfO₂, which should shift nothing, yet its vacuum step lies 0.21 ± 0.05 V from that of the stack with no layer, for an unknown cause. So the zero of these shifts is unsure by about that much, and those from the blank were mostly more negative than the measured ones.", "threshold_shift_of_all_cells_V": {"mean": -0.886, "standard_error": 0.075, "cells": 119, "mean_from_the_stack_with_no_layer": -0.658}, "r2SCAN": {"vacuum_step_hafnia_less_silica_eV": -1.477, "slab_gap_eV": 2.27, "highest_filled_state_shares": {"O": 0.78, "Si": 0.0, "Hf": 0.02, "Cs": 0.0, "Ce": 0.19}, "lowest_empty_state_shares": {"O": 0.03, "Si": 0.0, "Hf": 0.0, "Cs": 0.0, "Ce": 0.97}, "threshold_shift_V": 0.358, "largest_force_left_eV_per_angstrom": 0.289, "dopants": {"Ce": {"effective_coordination_number": 4.17, "oxygen_bond_angstrom": 2.164, "share_of_its_oxygens_on_Si": 0.25, "share_of_its_oxygens_on_Hf": 0.62}, "Cs": {"effective_coordination_number": 7.29, "oxygen_bond_angstrom": 3.238, "share_of_its_oxygens_on_Si": 0.44, "share_of_its_oxygens_on_Hf": 0.62}}, "Si_O_Si_bridges": 46, "oxygens_on_one_Si": 4, "O_O_bonds": 0}, "HSE06_on_that_structure": {"vacuum_step_hafnia_less_silica_eV": -1.626, "slab_gap_eV": 3.971}, "structure_from_the_learned_potentials": {"cell_angstrom": [10.5, 10.5, 28.0], "elements": "O O O O Si O O Si O O O Si O O Si O O Si O O O O O O O O O O Si O Si O Si O O Si O Si O O O O Si O Si O O Si O O Si Si Si O O Si O O O O O Si Si O Si Si O Si Si Si O O O O O O O O O O O Hf Hf O Hf Hf O O O O O O O O O O O O O Hf O Hf O Hf O O O Hf O O O O Hf O O O O O Hf O Hf O Hf Hf Hf Hf Hf Hf Hf Hf O O O Hf Hf O O Hf O O O Hf O Hf O Cs O O Ce Ce O O Cs", "tags": "101111010100111100110011010010011000100010010101010101110000000101001001112111112221212111222121222222121211122211112212112111112122122222221112111111111", "positions_angstrom": [[0.895, 1.68, 9.997], [8.316, 8.392, 5.353], [4.333, 3.592, 11.683], [1.283, 10.286, 11.91], [0.92, 1.355, 11.619], [7.637, 2.158, 11.421], [6.318, 6.711, 5.175], [3.766, 2.086, 11.479], [1.421, 1.264, 5.429], [6.053, 0.012, 10.387], [6.534, 1.057, 5.854], [5.37, 5.598, 5.866], [4.623, 8.797, 11.536], [4.214, 4.861, 9.323], [8.912, 7.504, 10.814], [10.07, 1.677, 12.404], [9.181, 1.003, 5.495], [1.27, 0.757, 8.726], [8.189, 7.038, 12.159], [7.742, 1.89, 13.959], [0.269, 9.429, 5.629], [5.67, 9.144, 5.661], [6.518, 4.48, 10.616], [3.68, 7.413, 9.228], [2.613, 5.385, 7.47], [6.396, 2.278, 9.162], [7.86, 4.992, 8.031], [8.038, 2.604, 7.212], [4.932, 4.792, 10.762], [3.978, 0.631, 5.63], [2.709, 4.539, 6.085], [9.347, 6.208, 9.908], [3.795, 7.594, 10.856], [3.137, 3.019, 6.383], [5.168, 0.045, 7.927], [8.206, 8.943, 8.254], [1.34, 9.724, 9.392], [0.126, 0.5, 6.012], [1.202, 4.577, 5.493], [2.591, 0.856, 7.799], [2.25, 2.19, 12.072], [9.595, 8.329, 7.675], [6.825, 8.054, 5.936], [4.514, 6.232, 11.458], [2.78, 1.459, 6.298], [3.995, 1.582, 9.931], [8.992, 4.563, 5.691], [7.384, 3.14, 10.174], [10.44, 6.802, 5.701], [4.564, 0.969, 12.345], [10.389, 5.257, 6.174], [1.16, 9.037, 10.86], [3.793, 6.082, 8.31], [10.278, 8.315, 11.193], [8.907, 3.587, 9.724], [5.468, 10.163, 11.855], [3.939, 5.173, 5.198], [8.042, 10.459, 7.688], [7.034, 8.044, 7.565], [0.086, 0.824, 7.625], [4.993, 6.322, 7.267], [9.786, 8.22, 6.06], [7.77, 4.099, 6.681], [8.147, 8.608, 9.834], [9.235, 4.966, 8.9], [5.402, 0.982, 9.274], [6.305, 4.276, 6.023], [5.329, 0.082, 6.304], [8.615, 2.405, 12.713], [7.97, 1.132, 6.576], [10.423, 5.112, 7.808], [2.266, 7.91, 11.271], [7.04, 6.737, 18.22], [9.94, 3.527, 19.176], [5.932, 7.069, 22.771], [7.983, 1.56, 17.903], [4.776, 3.505, 19.208], [8.257, 4.274, 15.527], [2.727, 9.222, 18.044], [5.209, 0.086, 18.972], [8.695, 1.818, 21.009], [1.975, 8.815, 22.397], [4.561, 0.066, 21.298], [8.037, 9.1, 18.124], [9.809, 3.568, 21.298], [8.817, 7.212, 17.434], [5.973, 5.312, 20.815], [6.426, 9.951, 13.106], [1.936, 6.815, 18.44], [4.714, 7.127, 19.208], [8.374, 7.064, 22.823], [3.122, 0.065, 22.822], [3.446, 5.316, 21.01], [10.244, 1.986, 16.931], [0.682, 7.068, 22.769], [2.491, 1.278, 17.513], [5.932, 3.565, 22.773], [0.724, 8.814, 20.812], [3.123, 3.565, 22.825], [1.974, 5.315, 22.397], [8.374, 0.065, 22.822], [7.227, 8.814, 22.399], [4.483, 5.65, 16.972], [1.975, 1.813, 22.398], [10.369, 8.618, 17.094], [0.723, 5.316, 20.811], [10.216, 10.216, 15.188], [4.034, 0.134, 17.058], [10.005, 7.135, 19.224], [3.446, 1.817, 21.009], [8.697, 8.815, 21.008], [8.694, 5.316, 21.007], [3.455, 7.37, 17.226], [9.008, 3.965, 12.768], [8.704, 7.357, 15.459], [1.87, 3.788, 18.242], [8.373, 3.567, 22.825], [5.973, 1.807, 20.816], [5.581, 5.278, 18.572], [0.722, 1.807, 20.813], [0.98, 1.991, 18.532], [4.407, 0.046, 15.135], [7.225, 1.814, 22.4], [0.965, 8.722, 18.756], [6.175, 8.649, 18.69], [0.71, 5.241, 18.747], [9.162, 0.048, 16.957], [8.798, 3.485, 17.239], [4.56, 3.567, 21.302], [6.156, 2.031, 18.593], [3.123, 7.065, 22.823], [5.974, 8.813, 20.815], [7.521, 10.251, 15.856], [9.811, 0.066, 21.296], [7.226, 5.315, 22.4], [3.446, 8.816, 21.008], [0.682, 3.567, 22.767], [4.561, 7.067, 21.299], [5.933, 0.067, 22.771], [0.682, 0.066, 22.769], [5.426, 1.68, 16.795], [6.32, 0.676, 14.745], [2.441, 7.727, 15.582], [9.811, 7.066, 21.296], [10.448, 0.065, 18.95], [5.538, 7.417, 14.256], [9.823, 5.365, 17.304], [0.283, 6.493, 13.961], [0.492, 8.392, 14.783], [8.835, 5.683, 13.968], [7.069, 3.926, 18.19], [5.061, 8.682, 17.044], [2.694, 3.515, 15.318]]}, "structure_after_r2SCAN": {"cell_angstrom": [10.5, 10.5, 28.0], "elements": "O O O O Si O O Si O O O Si O O Si O O Si O O O O O O O O O O Si O Si O Si O O Si O Si O O O O Si O Si O O Si O O Si Si Si O O Si O O O O O Si Si O Si Si O Si Si Si O O O O O O O O O O O Hf Hf O Hf Hf O O O O O O O O O O O O O Hf O Hf O Hf O O O Hf O O O O Hf O O O O O Hf O Hf O Hf Hf Hf Hf Hf Hf Hf Hf O O O Hf Hf O O Hf O O O Hf O Hf O Cs O O Ce Ce O O Cs", "tags": "101111010100111100110011010010011000100010010101010101110000000101001001112111112221212111222121222222121211122211112212112111112122122222221112111111111", "positions_angstrom": [[0.898, 1.686, 9.99], [8.316, 8.392, 5.353], [4.43, 3.516, 11.659], [1.187, 10.305, 11.901], [0.954, 1.396, 11.613], [7.686, 2.196, 11.388], [6.318, 6.711, 5.175], [3.854, 2.004, 11.468], [1.421, 1.264, 5.429], [6.163, 0.033, 10.321], [6.534, 1.057, 5.854], [5.37, 5.598, 5.866], [4.987, 8.696, 11.548], [4.208, 4.843, 9.313], [9.048, 7.534, 10.773], [10.15, 1.864, 12.398], [9.181, 1.003, 5.495], [1.27, 0.757, 8.726], [8.521, 7.152, 12.225], [7.871, 2.227, 13.911], [0.269, 9.429, 5.629], [5.67, 9.144, 5.661], [6.547, 4.5, 10.555], [3.724, 7.393, 9.273], [2.613, 5.385, 7.47], [6.399, 2.304, 9.127], [7.86, 4.992, 8.031], [8.038, 2.604, 7.212], [4.956, 4.755, 10.736], [3.978, 0.631, 5.63], [2.709, 4.539, 6.085], [9.309, 6.188, 9.902], [3.976, 7.612, 10.89], [3.137, 3.019, 6.383], [5.168, 0.045, 7.927], [8.206, 8.943, 8.254], [1.469, 9.751, 9.371], [0.126, 0.5, 6.012], [1.202, 4.577, 5.493], [2.591, 0.856, 7.799], [2.343, 2.126, 12.052], [9.595, 8.329, 7.675], [6.825, 8.054, 5.936], [4.557, 6.18, 11.473], [2.78, 1.459, 6.298], [4.028, 1.537, 9.911], [8.992, 4.563, 5.691], [7.404, 3.152, 10.127], [10.44, 6.802, 5.701], [4.642, 0.852, 12.296], [10.389, 5.257, 6.174], [1.307, 9.079, 10.831], [3.793, 6.082, 8.31], [10.521, 8.176, 10.939], [8.933, 3.56, 9.667], [5.7, 10.161, 11.826], [3.939, 5.173, 5.198], [8.042, 10.459, 7.688], [7.034, 8.044, 7.565], [0.086, 0.824, 7.625], [4.993, 6.322, 7.267], [9.786, 8.22, 6.06], [7.77, 4.099, 6.681], [8.211, 8.628, 9.845], [9.235, 4.966, 8.9], [5.44, 0.987, 9.25], [6.305, 4.276, 6.023], [5.329, 0.082, 6.304], [8.706, 2.635, 12.597], [7.97, 1.132, 6.576], [10.423, 5.112, 7.808], [2.528, 8.147, 11.381], [8.088, 6.79, 18.099], [10.964, 3.578, 19.027], [7.025, 7.118, 22.614], [9.022, 1.606, 17.745], [5.86, 3.554, 19.054], [9.597, 4.152, 15.222], [3.724, 9.217, 17.892], [6.237, 0.124, 18.873], [9.788, 1.867, 20.852], [3.068, 8.864, 22.24], [5.654, 0.115, 21.141], [9.025, 9.165, 17.886], [10.901, 3.617, 21.141], [9.839, 7.271, 17.272], [7.066, 5.361, 20.658], [6.807, 10.06, 12.968], [2.952, 6.851, 18.258], [5.752, 7.172, 19.042], [9.467, 7.113, 22.666], [4.215, 0.114, 22.665], [4.538, 5.365, 20.853], [11.284, 2.004, 16.779], [1.774, 7.116, 22.612], [3.506, 1.328, 17.543], [7.025, 3.614, 22.616], [1.817, 8.863, 20.655], [4.215, 3.614, 22.668], [3.067, 5.364, 22.24], [9.466, 0.114, 22.664], [8.32, 8.863, 22.242], [5.53, 5.685, 16.808], [3.068, 1.862, 22.24], [11.374, 8.676, 16.915], [1.816, 5.365, 20.654], [11.291, 10.283, 15.018], [4.967, 0.154, 17.043], [11.041, 7.201, 19.065], [4.538, 1.866, 20.852], [9.79, 8.864, 20.851], [9.787, 5.365, 20.85], [4.476, 7.387, 17.057], [9.014, 4.202, 12.47], [9.681, 7.352, 15.311], [2.862, 3.832, 18.072], [9.466, 3.616, 22.668], [7.066, 1.856, 20.658], [6.638, 5.323, 18.396], [1.815, 1.856, 20.656], [1.942, 2.04, 18.432], [5.078, 0.158, 15.107], [8.318, 1.863, 22.242], [1.951, 8.768, 18.592], [7.197, 8.689, 18.523], [1.734, 5.292, 18.583], [10.148, 0.1, 16.724], [9.867, 3.517, 17.036], [5.652, 3.616, 21.144], [7.213, 2.075, 18.427], [4.215, 7.114, 22.666], [7.066, 8.862, 20.658], [8.573, 10.399, 15.55], [10.904, 0.115, 21.139], [8.318, 5.364, 22.242], [4.538, 8.864, 20.851], [1.775, 3.616, 22.61], [5.653, 7.116, 21.142], [7.025, 0.116, 22.614], [1.774, 0.115, 22.612], [6.452, 1.615, 16.665], [7.033, 0.653, 14.7], [3.431, 7.661, 15.426], [10.904, 7.115, 21.139], [11.465, 0.103, 18.842], [6.276, 7.261, 13.979], [10.807, 5.421, 17.176], [1.142, 6.632, 13.578], [1.508, 8.432, 14.608], [9.725, 5.76, 13.744], [8.063, 3.966, 17.847], [6.081, 8.742, 16.878], [3.728, 3.338, 15.209]]}, "run_times": ["melt and quench of 2 cells with the learned potential PET-MAD, 64 runs (153 atoms): 3,071 to 5,132 s each on 4 vCPUs (AMD EPYC, Intel Xeon).", "r²SCAN relaxation, 125 runs (153 atoms): 310 to 4,930 s each on 16 vCPUs (AMD EPYC, Intel Xeon).", "HSE06 single point, 4 runs (153 atoms): 398 to 984 s each on 16 vCPUs (AMD EPYC, Intel Xeon).", "r²SCAN relaxation, with no result as it passed its time limit: 21,604 s on 16 vCPUs (AMD EPYC)."]}